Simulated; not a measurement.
{"material": "CaHgPb", "space_group": "P6_3/mmc (194)", "method": "Plane-wave PAW DFT in our DFT code, on a perfect, fully ordered crystal, which may really be disordered, or stable only at another pressure or temperature. The main method, r²SCAN, relaxed it at 0 K within its space group, and searched its primitive cell for a lower electronic or magnetic state. Its Fermi surface is in r²SCAN, PBEsol, LAK (the meta-GGA of Lebeda, Aschebrock and Kümmel), HSE06 and r²SCAN with spin–orbit coupling, all from that structure and any moments, with no further search. Spin–orbit coupling is left out unless it's named. The interpolated bands were cut into sheets at a row of energies, for a thermal mean at 295 K, and Chambers's formula was summed over the electrons' semiclassical orbits on them, without magnetic breakdown. Except in any section on phonons, the scattering isn't calculated. Every state is assumed to have either the same mean free path λ or the same relaxation time, whose size then cancels from the weak-field Hall coefficient. In r²SCAN, PBEsol, LAK and HSE06 the sheets are the program's coarser ones, since the run with the usual ones failed. The Hall tensors for assumed scattering in r²SCAN, PBEsol, LAK and HSE06, at 295 K, and any bands' parts of them, come instead from further runs, in which our own code summed the weak-field limit of Chambers's formula over the sheets' triangles, with no orbits. Those sheets were cut at the usual accuracy, though in LAK without the program's optional refinement.", "definitions": "The Hall tensor R is that of E = (R B) × J, and is negative for electrons. Its mean is a third of its trace. The Hall density is 1/|eR|, from that mean, and counts the carriers only for a single round pocket. ρλ is the resistivity times an equal path, and its mean is that of the mean conductivity. The Hall mobility is the size of the mean R over the mean resistivity, so in an anisotropic metal it mixes directions. It's left out where the anisotropy is extreme, or puts it above the mobility for every choice of axes. The ballistic conductance is per area of the named plane. x lies along a, y in the plane of a and b, and z at right angles to both.", "tests": "Our tests, as shares of a Hall tensor's largest component (or of 0.5e-10 m³/C, if that is more), for assumed scattering: in the main method, finer meshes and sheets moved about 4,000 metals' tensors at 0 K by a median 0.3%, about one in 100 by over 10%, and the worst by 56%. Our own sum over the triangles stands in for the orbits where the usual sheets failed, where ρλ differs over tenfold between directions, or where the tensors at 0 and 295 K lie very far apart. In PBEsol, VASP with BoltzTraP2 repeated 131 cells of up to 8 atoms within a median 2.5% for equal paths and 5% for equal times, though a tenth were over about 20% off, and the worst 73%. The finer settings moved the mean transverse magnetoresistance at 100 T nm by a median 0.3% of itself and up to 20%, where it's over 0.001%. HSE06's k-mesh is twice as coarse as the others', and neither it nor the phonons' meshes were tested.", "lab_check": "Our Hall coefficients missed their lab check, which was fixed beforehand for equal paths. In 15 nonmagnetic compounds at room temperature, two of them silicides and none an aluminide, the main method's differed from the measured ones by a median 59%, with one sign wrong, and 5 of 14 elements' signs were wrong too. For equal times the compounds' differed by 57%, with no sign wrong. With the phonons' own scattering they differed by 39%, with no sign wrong, in the 14 that gave a value. Most of the measurements are of films or were read off figures, and three doubtful ones were left out. Other studies of three of our worst misses, which we looked for only afterwards, differ from those used by up to tenfold and lie nearer to ours, so these figures may overstate our errors up to twofold.", "with_the_phonons'_scattering": "Its phonons weren't calculated, so its stability is unchecked too.", "Hall_coefficient_at_295_K_for_assumed_scattering_1e-10_m3_C": {"r²SCAN": {"equal_mean_free_paths": {"field along a": -2.03, "field along c": -7.83, "mean": -3.96}, "equal_relaxation_times": {"field along a": -4.58, "field along c": -6.06, "mean": -5.07}}, "PBEsol": {"equal_mean_free_paths": {"field along a": -1.45, "field along c": -6.92, "mean": -3.27}, "equal_relaxation_times": {"field along a": -4.38, "field along c": -4.7, "mean": -4.49}}, "LAK": {"equal_mean_free_paths": {"field along a": -2.36, "field along c": -8.79, "mean": -4.5}, "equal_relaxation_times": {"field along a": -4.86, "field along c": -6.68, "mean": -5.47}}, "HSE06": {"equal_mean_free_paths": {"field along a": -2.05, "field along c": -7.83, "mean": -3.98}, "equal_relaxation_times": {"field along a": -4.61, "field along c": -6.48, "mean": -5.23}}, "r²SCAN with spin–orbit coupling": {"equal_mean_free_paths": {"field along a": -1.07, "field along c": -11.1, "mean": -4.42}, "equal_relaxation_times": {"field along a": -6.93, "field along c": -10.7, "mean": -8.19}}}, "its_mean_for_equal_paths": {"sign": "All 5 methods with a value have it negative, though they share that assumption.", "range_across_methods_1e-10_m3_C": 1.23, "as_percent_of_their_mean_size": 31.0}, "from_that_mean": {"r²SCAN": {"sign": "as of electrons", "Hall_density_1e22_per_cm3": 1.58, "Hall_density_per_atom": 0.446, "Hall_mobility_for_each_nm_of_path_cm2_V_s": 1.81}, "PBEsol": {"sign": "as of electrons", "Hall_density_1e22_per_cm3": 1.91, "Hall_density_per_atom": 0.54, "Hall_mobility_for_each_nm_of_path_cm2_V_s": 1.71}, "LAK": {"sign": "as of electrons", "Hall_density_1e22_per_cm3": 1.39, "Hall_density_per_atom": 0.392, "Hall_mobility_for_each_nm_of_path_cm2_V_s": 2.02}, "HSE06": {"sign": "as of electrons", "Hall_density_1e22_per_cm3": 1.57, "Hall_density_per_atom": 0.445, "Hall_mobility_for_each_nm_of_path_cm2_V_s": 1.8}, "r²SCAN with spin–orbit coupling": {"sign": "as of electrons", "Hall_density_1e22_per_cm3": 1.41, "Hall_density_per_atom": 0.4, "Hall_mobility_for_each_nm_of_path_cm2_V_s": 1.57}}, "by_band_in_r²SCAN_for_equal_paths": {"about": "The bands near the Fermi level, upwards in energy, but for those with next to no part. Two that a screw axis sticks together on a face of the zone count as one.", "bands": [{"percent_of_the_conductivity": 45.3, "part_of_the_mean_Hall_coefficient_1e-10_m3_C": 3.86}, {"percent_of_the_conductivity": 54.7, "part_of_the_mean_Hall_coefficient_1e-10_m3_C": -7.82}]}, "magnetoresistance": {"about": "The rise of the resistivity in a field, in % and to no finer than 0.001, for equal paths. It depends only on the field times the path. A mean is over fields and currents along x, y and z. These values have no lab check.", "transverse_mean": {"r²SCAN": {"100 T nm": 2.7, "1000 T nm": 56.0}, "PBEsol": {"100 T nm": 3.4, "1000 T nm": 64.0}, "LAK": {"100 T nm": 2.8, "1000 T nm": 56.0}, "HSE06": {"100 T nm": 2.9, "1000 T nm": 57.0}, "r²SCAN with spin–orbit coupling": {"100 T nm": 1.6, "1000 T nm": 52.0}}, "longitudinal_mean": {"r²SCAN": {"100 T nm": 0.67, "1000 T nm": 10.0}, "PBEsol": {"100 T nm": 0.98, "1000 T nm": 13.0}, "LAK": {"100 T nm": 0.72, "1000 T nm": 10.0}, "HSE06": {"100 T nm": 0.82, "1000 T nm": 11.0}, "r²SCAN with spin–orbit coupling": {"100 T nm": 0.28, "1000 T nm": 6.7}}, "in_r²SCAN_at_100_T_nm": {"field along x": {"current along x": 0.77, "current along y": 2.0, "current along z": 3.5}, "field along y": {"current along x": 1.9, "current along y": 0.86, "current along z": 3.5}, "field along z": {"current along x": 2.6, "current along y": 2.6, "current along z": 0.37}}}, "Fermi_surface": {"r²SCAN": {"rho_lambda_1e-16_ohm_m2": {"along a": 19.6, "along c": 28.5, "mean": 21.9}, "mean_speed_1e5_m_s": 7.9, "ballistic_conductance_1e15_S_m2": {"(0001)": 0.256, "(10-10)": 0.342, "(11-20)": 0.35, "(10-11)": 0.359}}, "PBEsol": {"rho_lambda_1e-16_ohm_m2": {"along a": 17.6, "along c": 22.9, "mean": 19.1}, "mean_speed_1e5_m_s": 7.77, "ballistic_conductance_1e15_S_m2": {"(0001)": 0.315, "(10-10)": 0.388, "(11-20)": 0.395, "(10-11)": 0.41}}, "LAK": {"rho_lambda_1e-16_ohm_m2": {"along a": 20.0, "along c": 29.2, "mean": 22.3}, "mean_speed_1e5_m_s": 7.94, "ballistic_conductance_1e15_S_m2": {"(0001)": 0.249, "(10-10)": 0.336, "(11-20)": 0.343, "(10-11)": 0.353}}, "HSE06": {"rho_lambda_1e-16_ohm_m2": {"along a": 19.7, "along c": 28.8, "mean": 22.1}, "mean_speed_1e5_m_s": 8.89, "ballistic_conductance_1e15_S_m2": {"(0001)": 0.254, "(10-10)": 0.341, "(11-20)": 0.348, "(10-11)": 0.357}}, "r²SCAN with spin–orbit coupling": {"rho_lambda_1e-16_ohm_m2": {"along a": 25.3, "along c": 36.2, "mean": 28.2}, "mean_speed_1e5_m_s": 6.82, "ballistic_conductance_1e15_S_m2": {"(0001)": 0.197, "(10-10)": 0.267, "(11-20)": 0.272, "(10-11)": 0.278}}}, "at_0_K": {"Hall_coefficient_1e-10_m3_C": {"r²SCAN": {"equal_mean_free_paths": {"field along a": -1.56, "field along c": -6.11, "mean": -3.07}, "equal_relaxation_times": {"field along a": -4.46, "field along c": -5.88, "mean": -4.93}}}, "largest_change_of_a_component_with_finer_meshes_and_sheets_in_r²SCAN": {"equal_mean_free_paths": {"1e-10_m3_C": 0.019, "percent_of_the_largest_component": 0.3}, "equal_relaxation_times": {"1e-10_m3_C": 0.041, "percent_of_the_largest_component": 0.7}}}, "copper_calculated_likewise": {"Hall_coefficient_at_295_K_1e-10_m3_C": {"with_the_phonons'_scattering": {"r²SCAN": -0.399, "PBEsol": -0.389, "RPBE": -0.477}, "equal_mean_free_paths": {"r²SCAN": -0.357, "PBEsol": -0.358, "LAK": -0.35, "HSE06": -0.375}, "equal_relaxation_times": {"r²SCAN": -0.452, "PBEsol": -0.453, "LAK": -0.444, "HSE06": -0.472}}, "transverse_magnetoresistance_at_100_T_nm_percent": {"r²SCAN": 0.027, "PBEsol": 0.027, "LAK": 0.027, "HSE06": 0.028}}, "structure_in_r²SCAN": {"conventional_cell": {"lengths_A": [4.9946, 4.9946, 7.8641], "angles_deg": [90.0, 90.0, 120.0]}, "primitive_vectors_A": [[4.9946, 0.0, 0.0], [-2.4973, 4.3254, 0.0], [0.0, 0.0, 7.8641]], "fractional_sites": [["Ca", 0.0, 0.0, 0.0], ["Ca", 0.0, 0.0, 0.5], ["Hg", 0.3333, 0.6667, 0.25], ["Hg", 0.6667, 0.3333, 0.75], ["Pb", 0.3333, 0.6667, 0.75], ["Pb", 0.6667, 0.3333, 0.25]]}, "run_times": ["r²SCAN relaxation of the crystal, with a search for lower electronic states, in our DFT code (6 atoms): 126 s on 32 vCPUs (AMD EPYC 9755).", "r²SCAN Fermi sheets at 295 K, with their orbits in a magnetic field, in our DFT code, in which at least one calculation stopped for want of memory: 46 s on 16 vCPUs (Intel Xeon).", "r²SCAN Fermi sheets at 295 K, with their orbits in a magnetic field, in our DFT code (6 atoms): 72 s on 16 vCPUs (AMD EPYC 9755).", "r²SCAN Fermi sheets at 0 K, with their orbits in a magnetic field, in our DFT code, 2 runs (6 atoms): 36 to 118 s each on 16 vCPUs (AMD EPYC 9755, Intel Xeon).", "PBEsol Fermi sheets at 295 K, with their orbits in a magnetic field, in our DFT code, in which at least one calculation stopped for want of memory: 31 s on 16 vCPUs (AMD EPYC).", "PBEsol Fermi sheets at 295 K, with their orbits in a magnetic field, in our DFT code (6 atoms): 49 s on 16 vCPUs (AMD EPYC).", "LAK Fermi sheets at 295 K, with their orbits in a magnetic field, in our DFT code, in which at least one calculation stopped for want of memory: 28 s on 16 vCPUs (AMD EPYC).", "LAK Fermi sheets at 295 K, with their orbits in a magnetic field, in our DFT code (6 atoms): 86 s on 16 vCPUs (Intel Xeon).", "HSE06 Fermi sheets at 295 K, with their orbits in a magnetic field, in our DFT code, in which at least one calculation stopped for want of memory: 67 s on 16 vCPUs (Intel Xeon).", "HSE06 Fermi sheets at 295 K, with their orbits in a magnetic field, in our DFT code (6 atoms): 114 s on 16 vCPUs (Intel Xeon).", "r²SCAN with spin–orbit coupling Fermi sheets at 295 K, with their orbits in a magnetic field, in our DFT code (6 atoms): 111 s on 16 vCPUs (AMD EPYC).", "r²SCAN Fermi sheets at 295 K, for the sum over their triangles, in our DFT code, 2 runs (6 atoms): 52 to 183 s each on 16 vCPUs (Intel Xeon).", "PBEsol Fermi sheets at 295 K, for the sum over their triangles, in our DFT code, 2 runs (6 atoms): 41 to 165 s each on 16 vCPUs (AMD EPYC, Intel Xeon).", "LAK Fermi sheets at 295 K, for the sum over their triangles, in our DFT code (6 atoms): 19 s on 16 vCPUs (AMD EPYC).", "HSE06 Fermi sheets at 295 K, for the sum over their triangles, in our DFT code, 2 runs (6 atoms): 40 to 1,781 s each on 16 vCPUs (AMD EPYC, Intel Xeon)."]}